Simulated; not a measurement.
{"formula": "CeS3", "space_group": "P2_1/m", "property": "one free layer's structure and bands, and the energy to peel it off the crystal", "method": {"name": "r²SCAN+rVV10, with HSE06 for the gap that is marked so", "program": "dft", "known_error": "In our tests its exfoliation energies lay within the wide scatter of measurements for three crystals and 35% under the one measurement for a fourth, the gaps of 11 monolayers were on average a fifth narrower than tunnelling spectra give on a substrate (which itself narrows them), and the ionisation energies of three dichalcogenides were within 0.15 eV of the usual values on a substrate, so that with the narrow gaps their affinities came out 0.4 to 0.6 eV too large, while wide-gap BN's ionisation energy was 1.5 eV too small. Those tests were all without HSE06."}, "notes": ["X lies along the layer's a, and Y along its b.", "The layer's values leave out spin–orbit coupling.", "The shortest contact between the crystal's layers is S–S.", "The layer was relaxed with about 14 Å of vacuum between its images, keeping its symmetry, and wasn't tested for distortions or unstable vibrations. Its cell is converged to about 0.3% by its stress, with any steps made between relaxations in fixed cells.", "The space group and the ground state are the bulk crystal's, as are the sizes of the errors in the later notes, though their warnings about the method hold for the layer too.", "The remaining notes are on the crystal's structure and ground state.", "r²SCAN leaves the 4f electron of trivalent Ce at the Fermi level, which can make an insulator a metal. A partly filled 4f shell has several states in r²SCAN, and a calculation can end in one that is up to 0.1 eV per atom above the lowest."], "caution": "Some of these results are doubtful; see the notes after them.", "structure": {"free_layer": {"layer_group_in_its_standard_setting": "pmmn", "cell": {"a": 4.032, "b": 5.439, "gamma": 90.0}, "columns": ["element", "x", "y", "height_Å"], "atoms": [["Ce", 0.75, 0.25, -1.367], ["Ce", 0.25, 0.75, 1.367], ["S", 0.25, 0.0611, -3.0], ["S", 0.25, 0.4389, -3.0], ["S", 0.75, 0.75, -0.563], ["S", 0.25, 0.25, 0.563], ["S", 0.75, 0.5611, 3.0], ["S", 0.75, 0.9389, 3.0]], "relaxed_in": "r²SCAN+rVV10"}, "bulk_crystal": {"cell": {"a": 5.428, "b": 4.048, "c": 8.933, "beta": 97.28}, "sites": [["Ce", "2e", 0.2177, 0.25, 0.346], ["S", "2e", 0.6407, 0.25, 0.8421], ["S", "2e", 0.7356, 0.25, 0.4365], ["S", "2e", 1.0168, 0.25, 0.8322]], "relaxed_in": "r²SCAN+rVV10", "starting_structure": "a calculated one from the Alexandria database"}}, "values": {"exfoliation_energy_meV_per_Å2": 17.9, "exfoliation_energy_meV_per_atom": 49, "layer_band_gap_eV": 0.85, "layer_gap_is_direct": null, "layer_least_direct_gap_eV": 0.88, "layer_least_direct_gap_at": "a point 0.4 of the way from Γ to X", "layer_band_gap_hse06_eV": 1.7, "layer_ionisation_energy_eV": 6.42, "layer_electron_affinity_eV": 5.57, "layer_magnetic_order": "none", "layer_thickness_between_outermost_nuclei_Å": 6.0, "layer_strain_when_freed_percent": {"least": -0.4, "greatest": 0.2}, "layer_spacing_in_the_crystal_Å": 8.86, "shortest_contact_between_layers_Å": 3.64}, "ground_state": {"method": "r²SCAN+rVV10", "program": "dft", "energy_above_hull_meV_per_atom": 0, "magnetic_order": "none"}, "notes_on_the_results": {"notes": ["The layer's gap comes out indirect, with its valence top at a point 0.4 of the way from Γ to X and its conduction bottom at a point 0.6 of the way from Γ to X, but by under 0.1 eV, too little for the method to settle.", "In HSE06, by the DFT code, at the same positions and without spin–orbit coupling, the layer's gap is 1.70 eV, direct or nearly so. The crystal's gap in HSE06 is 1.71 eV.", "The remaining notes are on the crystal's structure and ground state.", "At its size, the gap in r²SCAN+rVV10 is typically 20 to 40% too narrow, by our tests, and can be under half the real one.", "Its Ce comes out tetravalent, with no moment, which is doubtful in a compound without N, O, F or Cl: in our tests Ce was trivalent in all 30 such compounds that had a gap and a measured structure, though most of their formulas ask for that. So the real crystal, if it exists, may have moments on Ce, and then a narrower gap or none, whatever the method's usual error."]}, "run_times": {"this_property": ["r²SCAN+rVV10 single point, 7 runs (8 atoms): from 11 s to 22 s (both of those: 240 k-points) on 4 vCPUs, summing to 2.1 min.", "r²SCAN+rVV10 single point (8 atoms, 240 k-points): 10 s on 16 vCPUs (Intel Xeon).", "r²SCAN+rVV10 relaxation in a fixed cell, 4 runs (8 atoms, 48 k-points, cell with vacuum): from 9 s to 13 s (both of those: 5 steps) on 16 vCPUs (Intel Xeon), summing to 41 s.", "r²SCAN+rVV10 single point with band energies (8 atoms, 48 k-points, bands at 83 k-points, cell with vacuum): 11 s on 16 vCPUs (Intel Xeon).", "r²SCAN+rVV10 single point with band energies (8 atoms, 48 k-points, bands at 30 k-points, cell with vacuum): 29 s on 4 vCPUs (Intel Xeon).", "HSE06 single point with band energies (8 atoms, 50 k-points, bands at 3 k-points): 77 s on 32 vCPUs (AMD EPYC).", "HSE06 single point with band energies (8 atoms, 80 k-points, bands at 6 k-points): 90 s on 16 vCPUs (Intel Xeon).", "Together these used 92 vCPU-minutes."]}}